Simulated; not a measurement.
{"film": "amorphous In–Ga–Zn oxide (In:Ga:Zn = 1:2:1)", "defect": "an oxygen vacancy", "method": "Plane-wave PAW DFT in VASP 6.6.1, with the potentials In_d, Ga_d_GW, Zn, O and H, at 450 eV, in a periodic amorphous cell of about 72 metal atoms, made self-consistent at the one k-point (¼, ¼, ¼). Each run begins with a rough one in PBEsol, which in a charged cell gives a BRMIX warning, as it starts from neutral atoms. Every run is a single point at a structure that r²SCAN relaxed in our DFT code, in a cell that a learned potential had quenched. A defect's structure is a minimum from a search about one site. It needn't be the lowest there, nor its charge the stable one. The cell has one defect for about 100 O, and a uniform background cancels any charge. Its O are matched to the perfect film's by the least movement, which also names any vacant site, and a distance from the defect is from the nearest of that site and its H. r²SCAN and LAK are meta-GGAs, and HSE06 is a screened hybrid. A shift is a core electron's binding energy, as XPS sees it, less its element's mean in the perfect cell. An initial-state shift has no hole, and is that of the depth of r²SCAN's 1s level, for the metals too. A shift with the hole comes from the cost in total energy of taking an electron from one atom's O 1s, In 3d, Ga 2p or Zn 2p shell and out of the cell, while the valence electrons relax, without spin, and the atoms and the other core electrons are held. That cost less the 1s level's depth is set against its mean over eight O, or two atoms of that metal, drawn at random from the perfect cell, and the difference is added to the initial-state shift. A defect's cell is aligned with the perfect one on the levels of the half of the atoms that lie furthest from the defect. The atoms described are any hydroxyl's O, the nearest metal to any H on metal and, where electrons are trapped, the nearby metal or pair of metals whose spheres gain most s electrons in r²SCAN. Beside an H, those must also match the metals that hold the electrons in our DFT code. If that leaves no O or no metal, the most changed one is added, which is that within 4 Å whose 1s level the defect moves most, up or down. In, Ga and Zn count as bonded to O within 2.65, 2.35 and 2.5 Å, and to H within 2.45, 2.2 and 2.25, and H to O within 1.3.", "film's_making": "The film is modelled by 8 cubic, periodic and stoichiometric cells of 171 atoms, with no surface and no hydrogen of their own. A learned potential cooled each from a melt, at 10 K/ps from 1,900 to 700 K, at no pressure. r²SCAN relaxed the cells to zero pressure, though a cube keeps a shear stress of about 1 GPa, and aged them: it put a vacancy (neutral, and +2) or a proton at each O, or a hydride beside each metal atom, relaxed, undid that and relaxed again, and kept any form that was over 0.04 eV lower with no O–O or metal–metal bond. A wider search can still find lower ones. A sputtered or ALD film isn't made so, and its structure may differ.", "known_errors": "An initial-state shift can have the wrong sign beside a defect: in our first 450 or so defects, r²SCAN's hole added 0.4 to 1.0 eV at a hydroxyl, and took 0.3 to 1.0 eV from a metal with trapped electrons, 0.2 ± 0.1 from a hydride's metal and 0.1 ± 0.2 from an O beside a vacancy. Beside a charged defect that was alone, with no free carriers, the shifts would be roughly 0.2 eV higher for each positive charge and lower for each negative one, which can be 100% of them, and that isn't added. The few drawn atoms leave the zero of the shifts with a hole unsure by about 0.04 eV, or 8% of a shift of 0.5 eV. In five defects' cells, a cutoff of 600 eV or four k-points moved r²SCAN's shifts by at most 0.01 eV, or 2% of their mean size. Between gases, such shifts were within about 5% of those of PySCF with all electrons, though each metal had only two or three gases. No larger cell was tried, and no second code has repeated a film.", "lab_check": "Against hydroxyls' measured O 1s shifts in eight crystalline hydroxides and oxyhydroxides, r²SCAN's were 14% (0.16 eV) off on average, mostly too small, which passes our bar of 25%. LAK's and HSE06's were 12% off. In amorphous InGaZnO₄, ZnGa₂O₄ and ZnAl₂O₄, seven separations of O 1s from a metal's line, less the same in that metal's own oxide, were 92% (0.23 eV) off in r²SCAN, which misses that bar, though the sources themselves scatter by 0.1 to 0.3 eV. The shifts of metal–metal bonds in GaSe and InSe had the right sign and were 33% too small, but are too few for a test. No shift at a vacancy or a hydride was checked.", "series": "XPS shifts: oxygen vacancies in amorphous In–Ga–Zn oxide (In:Ga:Zn = 1:2:1)", "cell": {"name": "cell 7, site 159", "atoms_with_no_defect": "In18 Ga36 Zn18 O99", "side_Å": 12.81, "film's_density_g/cm³": 5.66}, "charge": "+2", "metals_about_the_vacant_site_in_the_perfect_film": "Ga2Zn", "atoms_within_4_Å_of_the_defect_or_described_below,_by_their_numbers_in_this_cell,_xyz_in_Å": "the vacant site: 0.00 0.00 0.00; Ga 45: -2.08 -1.09 -0.79; Zn 56: 0.23 -1.98 1.75; O 83: -0.45 2.50 -0.76; O 132: -0.58 -0.41 2.58; Ga 30: 0.90 1.82 -1.76; O 141: 2.00 -1.44 -1.28; O 106: -0.82 -1.92 -1.89; Ga 33: -0.11 2.67 1.07; O 121: 2.37 1.55 -0.84; O 122: -2.92 -0.10 0.56; O 115: -1.38 -2.69 0.48; Ga 40: -2.19 0.41 2.16; O 117: -2.32 0.23 -2.12; O 125: 1.59 2.24 1.71; O 156: -1.64 2.18 2.01; O 161: 0.71 0.78 -3.33; Zn 55: 1.39 -1.23 -3.08; In 15: 3.53 -0.12 -0.76; O 77: 1.74 -3.11 1.02; Ga 20: -0.61 -3.55 -1.00", "atoms": [{"line": "O 1s of atom 83", "is": "the most changed O within 4 Å", "neighbours_(and_how_many_O_each_metal_has)": "Ga at 1.82 Å (4 O), Ga at 1.87 Å (4 O), In at 2.27 Å (6 O)", "from_the_defect_Å": 2.66, "in_the_perfect_film": "Ga at 1.85 Å (4 O), Ga at 1.86 Å (4 O), In at 2.16 Å (6 O)", "moved_from_there_Å": 0.13, "initial-state_shift_in_r²SCAN_eV": 0.5, "of_which_the_change_from_the_perfect_film_eV": 0.52, "shift_with_the_hole_eV": {"r²SCAN": 0.53, "LAK": 0.58, "HSE06": 0.57}}, {"line": "Ga 2p of atom 45", "is": "the most changed metal within 4 Å", "neighbours": "O at 1.87, 1.87, 1.89, 2.01 and 2.16 Å; nearest metal Zn at 2.83 Å", "from_the_defect_Å": 2.48, "in_the_perfect_film": "O at 1.84, 1.91, 1.92, 1.97 and 2.14 Å; nearest metal Ga at 2.92 Å", "moved_from_there_Å": 0.62, "initial-state_shift_in_r²SCAN_eV": 0.74, "of_which_the_change_from_the_perfect_film_eV": 0.67, "shift_with_the_hole_eV": {"r²SCAN": 0.77, "LAK": 0.78, "HSE06": 0.82}}], "other_atoms_within_4_Å": {"columns": "the atom (and its neighbours), its distance from the defect in Å, its initial-state shift in r²SCAN, and the change in that from the perfect film, in eV", "rows": ["Zn 56 (5 O, was 6 O) 2.65 0.33 0.31", "O 132 (Ga2Zn) 2.67 0.52 0.44", "Ga 30 (4 O) 2.69 0.36 0.36", "O 141 (InGaZn) 2.78 -0.16 0.18", "O 106 (Ga2Zn, was Ga2Zn2) 2.82 0.54 0.21", "Ga 33 (4 O) 2.88 0.19 0.12", "O 121 (InGa2) 2.95 -0.02 0.20", "O 122 (Ga3) 2.97 0.62 0.35", "O 115 (Ga3Zn) 3.06 0.81 0.22", "Ga 40 (4 O) 3.10 0.00 0.19", "O 117 (Ga2Zn, was Ga2Zn2) 3.15 0.16 0.00", "O 125 (Ga2Zn) 3.23 -0.08 0.04", "O 156 (Ga2Zn) 3.39 0.33 0.07", "O 161 (Ga2Zn2) 3.50 1.05 0.24", "Zn 55 (4 O) 3.59 0.04 0.08", "In 15 (5 O) 3.61 -0.39 0.03", "O 77 (InGa2Zn) 3.70 0.38 0.16", "Ga 20 (4 O) 3.74 0.40 0.09"]}, "initial-state_shifts_in_r²SCAN_of_the_cell's_98_O": {"mean_change_from_the_perfect_film_of_the_12_within_4_Å_eV": 0.22, "greatest_eV": {"here": 1.21, "at_the_same_sites_in_the_perfect_film": 0.83}, "number_over_+0.8_eV": {"here": 5, "at_the_same_sites_in_the_perfect_film": 3}}, "rough_addition_to_the_shifts_beside_the_defect_if_it_were_alone,_with_no_background_or_free_carriers,_as_a_point_charge_in_the_film's_calculated_static_permittivity_eV": 0.43, "mean_seconds_for_one_hole_on_16_vCPUs,_with_the_last_two_starting_from_r²SCAN's_orbitals": {"the start in PBEsol": 222, "r²SCAN": 345, "LAK": 360, "HSE06": 2362}, "run_times": ["r²SCAN ground state, with core levels and field gradients, in VASP, 2 runs (170 to 171 atoms): 662 to 794 s each on 16 vCPUs (AMD EPYC).", "single points with a core hole in r²SCAN, then LAK, then HSE06, in VASP, 2 runs (170 atoms): 3,223 to 3,358 s each on 16 vCPUs (Intel Xeon).", "LAK ground state, with core levels and field gradients, in VASP (170 atoms): 914 s on 16 vCPUs (Intel Xeon).", "HSE06 ground state, with core levels and field gradients, in VASP (170 atoms): 3,705 s on 16 vCPUs (AMD EPYC)."]}